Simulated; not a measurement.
{"formula": "Rb2TlCd2Br7", "space_group": "I4/mmm", "property": "relaxed structure and formation energy", "method": {"name": "r²SCAN+rVV10", "program": "our DFT code"}, "notes": ["A learned potential took the relaxation's first steps, and DFT finished it. No distortion of lower symmetry was looked for, except any that an order of spins or orbitals brings, so the crystal may be unstable against one.", "The values with spin–orbit coupling rest on a further run, with no atom moved. All the others leave it out. In our tests on six compounds, our DFT code and VASP differed by 0.01 eV per atom on average in the coupling's effect on the formation energy.", "The hull is built from a list of measured and predicted phases of these elements, in the same method. Most of those were relaxed by a learned potential and then loosely by DFT, which in a few left the potential's cell as it was.", "Without spin–orbit coupling, which lowers free atoms of Tl, Pb, Bi and Po, the cohesive energy is too high.", "A label such as Br1 counts that element's sites, in the structure's order.", "The formation energy is relative to bcc Rb, hcp Tl, hcp Cd and solid Br₂.", "Our list of phases has no other structure of this formula, so none was compared.", "Without spin–orbit coupling, the gap in r²SCAN+rVV10 of a halide of Tl or Pb is typically about 10% too narrow."], "values": {"formation_energy_eV_per_atom": -1.326, "energy_above_hull_meV_per_atom": 52, "cohesive_energy_eV_per_atom": 2.75, "band_gap_eV": 2.21, "gap_is_direct": false, "least_direct_gap_eV": 2.7, "density_g_per_cm3": 4.75, "volume_Å3_per_atom": 33.76, "magnetic_order": "none", "formation_energy_with_spin_orbit_eV_per_atom": -1.306, "band_gap_with_spin_orbit_eV": 2.13, "least_direct_gap_with_spin_orbit_eV": 2.55, "dimensions_of_bonding": 3, "is_polar": false, "nearest_neighbours_Å": {"Cd–Br": 2.68, "Rb–Br": 3.38, "Tl–Br": 3.72}, "neighbours": {"Rb": "9 Br (1 at 3.38, 4 at 3.57 and 4 at 3.89 Å)", "Tl": "12 Br (8 at 3.72 and 4 at 3.85 Å) [TlBr₁₂ cuboctahedron]", "Cd": "6 Br (1 at 2.68, 4 at 2.73 and 1 at 2.78 Å) [CdBr₆ octahedron, angles 85 to 95°]", "Br1": "2 Cd at 2.78 Å (180° apart) and 4 Tl at 3.85 Å", "Br2": "1 Cd at 2.68 Å and 5 Rb (1 at 3.38 and 4 at 3.89 Å)", "Br3": "2 Cd at 2.73 Å (170° apart), 2 Rb at 3.57 Å and 2 Tl at 3.72 Å"}, "lowest_mixture_of_other_formulas": [{"formula": "RbCdBr3", "space_group": "Pnma", "share_of_atoms": 0.833, "formation_energy_eV_per_atom": -1.463, "structure_is_from": "the Materials Project"}, {"formula": "TlBr", "space_group": "Pm-3m", "share_of_atoms": 0.167, "formation_energy_eV_per_atom": -0.954, "structure_is_from": "the Materials Project"}], "energy_above_that_mixture_meV_per_atom": 52}, "structure": {"cell": {"a": 5.44, "c": 27.378}, "sites": [["Rb", "4e", 0, 0, 0.1774], ["Tl", "2a", 0, 0, 0], ["Cd", "4e", 0, 0, 0.3986], ["Br", "2b", 0, 0, 0.5], ["Br", "4e", 0, 0, 0.3007], ["Br", "8g", 0, 0.5, 0.0928]], "relaxed_in": "r²SCAN+rVV10", "before_relaxation": {"source": "a calculated one from the Alexandria database", "space_group": "I4/mmm", "cell": {"a": 5.58, "c": 27.845}, "sites": [["Rb", "4e", 0, 0, 0.1774], ["Tl", "2a", 0, 0, 0], ["Cd", "4e", 0, 0, 0.3989], ["Br", "2b", 0, 0, 0.5], ["Br", "4e", 0, 0, 0.3016], ["Br", "8g", 0, 0.5, 0.0934]]}}, "notes_on_the_results": {"notes": ["Through its 12 Br, Tl shares faces with 4 Tl and 8 Cd, and corners with 4 Tl. Through its 6 Br, Cd shares faces with 4 Tl, and corners with 5 Cd (Cd–Br–Cd 170 to 180°). That count leaves out Rb.", "No moments survive from a start with parallel spins.", "The band gap is indirect, from a point near k = (0.42, 0.42, 0) to Γ. The least direct gap lies at Γ. Here k is in the reciprocal axes of the conventional cell."], "on_the_method": {"known_error": "On compounds with a large volume per atom in our tests, it missed measured formation enthalpies by 0.06 eV per atom and volumes by 1.7% on average. Its competing phases and elements may have used any of our builds. Put on one zero, their energies agreed within 0.13 meV per atom in nine of ten, but about one magnetic run in fifty ended in another state."}}, "run_times": {"relaxation_and_ground_state": ["The learned potential PET-MAD, first guess at the structure, which DFT may not use (12 atoms): 7 s on 4 vCPUs (AMD EPYC).", "Our DFT code, r²SCAN+rVV10 single point, 2 runs (12 atoms, 25 k-points): 10 s and 11 s (spin-polarised) on 4 vCPUs (Intel Xeon).", "Our DFT code, r²SCAN+rVV10 relaxation (12 atoms, 25 k-points, 6 steps): 17 s on 4 vCPUs (Intel Xeon).", "Our DFT code, r²SCAN+rVV10 relaxation (12 atoms, 100 k-points, 2 steps): 6 s on 16 vCPUs (Intel Xeon).", "Our DFT code, r²SCAN+rVV10 single point with band energies (12 atoms, 25 k-points, bands at 30 k-points): 4 s on 16 vCPUs (Intel Xeon).", "Our DFT code, r²SCAN+rVV10 single point with band energies (12 atoms, 25 k-points, bands at 23 k-points): 14 s on 4 vCPUs (Intel Xeon).", "Our DFT code, r²SCAN+rVV10+SOC single point with band energies (12 atoms, 25 k-points, bands at 9 k-points): 5 s on 16 vCPUs (AMD EPYC).", "Together these used 7.9 vCPU-minutes."]}}